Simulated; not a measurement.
{"formula": "La9InAl2", "space_group": "P4/mmm", "property": "magnetic ground state among collinear orders", "method": {"name": "r²SCAN", "program": "dft", "known_error": "On metals with no moment on V to Ni or in an f shell in our tests, it told rightly whether a magnet has a net moment or is an antiferromagnet in 4 of 7, gave moments to 7 of 18 that have no magnetic order, and made weak magnets' moments several times too large. Its competing phases and elements may have used any of our builds. Put on one zero, their energies agreed within 0.13 meV per atom in nine of ten, but about one magnetic run in fifty ended in another state."}, "notes": ["The moments are spins alone, and a site's is that within a sphere whose radius is about 0.4 of its atom's shortest bond.", "A label such as La1 counts that element's sites, in the structure's order.", "The polarisation is averaged over about 0.1 eV."], "caution": "Some of these results are doubtful; see the notes after them.", "values": {"magnetic_order": "ferromagnetic", "kind_of_order_is_decided_in_this_method": false, "net_moment_μB_per_formula_unit": 1.19, "magnetisation_T": 0.036, "site_moments_μB": {"La1": 0.08, "La2": 0.07, "La3": 0.08, "La4": 0.09}, "spin_polarisation_at_fermi_level_percent": 11, "list_of_orders": [{"order": "parallel spins", "energy_meV_per_magnetic_atom": 0}, {"order": "no moments", "energy_meV_per_magnetic_atom": 3.1}]}, "structure": {"cell": {"a": 5.016, "c": 15.084}, "sites": [["La", "1a", 0, 0, 0], ["La", "2e", 0, 0.5, 0.5], ["La", "2g", 0, 0, 0.3362], ["La", "4i", 0, 0.5, 0.1714], ["In", "1c", 0.5, 0.5, 0], ["Al", "2h", 0.5, 0.5, 0.3345]], "relaxed_in": "r²SCAN", "starting_structure": "a calculated one from the Alexandria database"}, "ground_state": {"method": "r²SCAN", "program": "dft", "energy_above_hull_meV_per_atom": 29}, "notes_on_the_results": {"notes": ["By their coarse meshes of k-points, the list's energies can be several meV off.", "The magnetic order is undecided, since the lowest states are too close to rank with confidence. One of them has no moments, and the values are for another. DFT often gives a metal weak moments that the real one lacks, so this one's may not be real.", "This is the lowest state found from 23 collinear starts. The list's distances and energies, per La, are from rougher runs with fewer k-points, on the structure relaxed from parallel spins. With the full k-points, and relaxed only where that promised a gain, the best other state lies 0.6 meV per La higher."]}}